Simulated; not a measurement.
{"material": "amorphous SiO₂/largely crystalline HfO₂ with an oxide layer of 50% Lu and 50% Nb", "family": "dipole layers between amorphous silica and largely crystalline hafnia", "design": {"dopant": "Nb", "codopant": "Lu", "share": 50}, "added_cations_1e14_per_cm2": {"Lu": 3.63, "Nb": 3.63}, "method": "Learned potentials made this structure. NEP89 quenched the two films, and PET-MAD relaxed them, and then, with every mass set to 25 u, melted the middle of the stack at 5000 K, held it at 3200 K for 4.5 ps, cooled it to 1400 K in 9 ps and then to 100 K, and relaxed it. r²SCAN at 500 eV (PAW, Γ point, dipole correction) then relaxed it for up to 12 steps, towards 0.12 eV/Å. Atoms tagged 0 stayed where the potentials put them, and those tagged 2 moved as one body. The undoped stacks' and crystalline oxides' values were calculated beforehand in the DFT code, with the same PAW files. A threshold shift is the vacuum step of a blank, which is the same stack with a layer of HfO₂, less this stack's.", "check_against_measurements": "This method missed its check: for six elements, differences between mean shifts were 0.32 V off, where 0.25 was allowed and predicting no change gives 0.44. That supports a large change's direction, and not its size. The other quantities are unchecked. No measured shift was compared for Lu. No measured shift was compared for Nb.", "limits": "There is no silicon channel, gate metal or fixed charge, and the layer was put at the interface by hand. The potentials have no explicit long-range electrostatics. PET-MAD's energies favour large dipoles more than r²SCAN's do, so it probably exaggerates differences between layers. The slab's free faces can set its gap. The melt's height is fixed by an assumed volume for each oxide, which the added thickness mostly repeats.", "note": "This is one small glass. Its step scatters from glass to glass by 0.6 to 1.2 V, depending on the layer, so only the mean of many is a prediction. A state's shares are as the DFT code divides it among the atoms, and another division would give other shares.", "zero_of_the_shifts": "The blank only adds HfO₂ to HfO₂, which should shift nothing, yet its vacuum step lies 0.26 ± 0.05 V from that of the stack with no layer, for an unknown cause. So the zero of these shifts is unsure by about that much, and those from the blank were mostly more negative than the measured ones.", "threshold_shift_of_all_cells_V": {"mean": 0.104, "standard_error": 0.074, "cells": 128, "mean_from_the_stack_with_no_layer": 0.369}, "r2SCAN": {"vacuum_step_hafnia_less_silica_eV": -1.334, "slab_gap_eV": 3.147, "highest_filled_state_shares": {"Si": 0.03, "O": 0.94, "Hf": 0.0, "Lu": 0.03, "Nb": 0.0}, "lowest_empty_state_shares": {"Si": 0.0, "O": 0.32, "Hf": 0.03, "Lu": 0.02, "Nb": 0.63}, "threshold_shift_V": -0.749, "largest_force_left_eV_per_angstrom": 0.061, "dopants": {"Lu": {"effective_coordination_number": 4.95, "oxygen_bond_angstrom": 2.184, "share_of_its_oxygens_on_Si": 0.5, "share_of_its_oxygens_on_Hf": 0.5}, "Nb": {"effective_coordination_number": 5.37, "oxygen_bond_angstrom": 1.965, "share_of_its_oxygens_on_Si": 0.19, "share_of_its_oxygens_on_Hf": 0.76}}, "Si_O_Si_bridges": 42, "oxygens_on_one_Si": 12, "O_O_bonds": 0}, "structure_from_the_learned_potentials": {"cell_angstrom": [10.5, 10.5, 29.0], "elements": "Si Si Si O O Si O Si O O O O O Si O Si O Si O O O Si O O Si O O O O O Si Si Si O Si Si O Si O O O O Si O Si O O O O O Si Si O O O Si Si O O O Si O O Si O O O O O O O O Hf O O O Hf O O O O O O O O O O O Hf Hf O O O O Hf O Hf Hf Hf Hf Hf O O O O Hf O Hf O Hf Hf O O O O Hf O O Hf O Hf Hf Hf O O Hf Hf O Hf Hf O O O O Hf O O O O O O O O O O O O O Lu O O Lu O Lu O Nb Lu O O O O O O Nb Nb O O Nb", "tags": "100000100111101010100010000011111100110000011010001111111110111101101000122212212212222111111221112121211212122211211122211221112212212111221221111111111111111111111111", "positions_angstrom": [[3.755, 9.586, 12.239], [4.351, 6.326, 8.66], [2.448, 8.462, 7.811], [2.838, 4.144, 5.971], [7.627, 9.33, 5.113], [5.653, 1.527, 7.561], [5.157, 0.777, 8.87], [7.677, 0.293, 5.808], [6.146, 0.677, 6.241], [7.99, 5.018, 11.961], [3.681, 7.958, 12.415], [2.362, 10.479, 12.18], [4.564, 10.292, 13.43], [7.079, 5.138, 5.914], [9.506, 9.055, 14.136], [1.261, 4.443, 6.221], [9.618, 4.493, 9.511], [0.442, 7.311, 6.162], [4.37, 9.74, 10.734], [1.574, 8.473, 6.428], [0.241, 3.421, 5.42], [9.214, 2.897, 5.736], [3.553, 5.314, 12.431], [8.537, 1.519, 5.077], [8.112, 7.9, 5.743], [5.745, 7.101, 8.502], [7.882, 7.853, 7.364], [10.353, 6.924, 7.613], [0.355, 6.512, 10.016], [0.407, 4.189, 13.075], [0.511, 8.099, 10.324], [9.714, 0.34, 10.688], [4.265, 6.584, 11.74], [0.448, 8.089, 11.981], [7.291, 6.694, 8.354], [4.309, 4.074, 6.65], [8.225, 2.471, 12.665], [8.376, 0.984, 13.305], [3.362, 9.729, 8.159], [4.557, 2.524, 6.962], [8.149, 4.062, 5.352], [8.451, 0.153, 7.226], [8.473, 1.536, 8.094], [10.043, 9.411, 10.027], [3.863, 0.052, 9.429], [7.405, 5.312, 7.505], [1.706, 8.468, 9.299], [3.285, 7.091, 7.726], [7.002, 2.208, 8.164], [9.685, 7.836, 5.309], [2.059, 1.326, 11.302], [7.505, 6.476, 11.453], [7.834, 6.682, 9.869], [8.642, 5.607, 17.022], [1.698, 5.665, 15.188], [1.279, 4.224, 14.413], [3.57, 3.697, 12.761], [8.956, 1.282, 9.616], [0.678, 3.484, 15.729], [4.376, 4.826, 8.084], [9.734, 7.873, 13.078], [3.871, 6.442, 10.183], [10.086, 6.683, 14.164], [0.039, 5.541, 8.704], [0.984, 4.418, 7.841], [2.675, 1.071, 9.832], [5.081, 3.234, 12.691], [9.368, 2.627, 7.334], [8.87, 0.095, 12.027], [7.318, 6.586, 5.179], [1.026, 5.926, 5.583], [5.529, 4.662, 5.724], [1.852, 9.697, 20.025], [3.78, 6.405, 22.1], [6.267, 1.159, 23.86], [3.78, 9.905, 22.102], [6.325, 2.998, 19.743], [6.31, 6.406, 21.903], [1.062, 6.401, 21.924], [7.244, 7.915, 16.08], [6.266, 4.657, 23.857], [3.468, 1.152, 23.92], [2.312, 2.823, 18.157], [8.707, 8.153, 23.923], [1.022, 4.652, 23.88], [6.267, 8.162, 23.853], [9.037, 2.898, 22.108], [6.051, 5.26, 15.095], [6.07, 9.891, 19.752], [3.216, 9.086, 16.915], [5.175, 8.116, 20.308], [2.587, 5.399, 19.249], [7.741, 8.93, 18.956], [6.309, 9.912, 21.899], [2.319, 6.403, 23.503], [7.67, 3.326, 15.381], [0.941, 6.577, 19.66], [5.457, 6.855, 16.23], [10.154, 1.15, 22.403], [8.427, 9.784, 15.656], [7.56, 9.904, 23.488], [7.372, 3.475, 17.907], [1.064, 9.904, 21.922], [10.088, 2.937, 18.332], [3.798, 7.213, 17.508], [2.319, 2.901, 23.503], [5.068, 4.627, 20.162], [10.152, 4.65, 22.406], [7.564, 0.952, 19.606], [7.56, 6.403, 23.49], [2.319, 9.903, 23.504], [9.036, 9.901, 22.106], [1.901, 10.151, 18.085], [10.412, 1.033, 20.235], [6.312, 2.902, 21.9], [9.151, 10.414, 19.083], [9.263, 0.417, 17.192], [4.596, 4.889, 16.99], [7.56, 2.9, 23.489], [3.467, 8.153, 23.919], [4.898, 4.655, 22.384], [1.053, 2.694, 19.743], [4.374, 6.442, 19.402], [1.064, 2.897, 21.921], [3.782, 2.904, 22.104], [8.993, 4.56, 18.834], [3.664, 1.289, 18.424], [4.507, 9.867, 18.487], [4.897, 8.156, 22.382], [4.899, 1.155, 22.383], [5.092, 1.226, 20.214], [1.023, 8.154, 23.88], [8.706, 4.65, 23.921], [0.075, 8.67, 19.955], [10.153, 8.153, 22.405], [3.751, 0.52, 16.333], [6.271, 6.658, 18.141], [0.171, 4.62, 20.195], [1.023, 1.154, 23.88], [8.709, 1.149, 23.922], [9.295, 6.6, 19.219], [9.037, 6.402, 22.111], [3.466, 4.654, 23.918], [2.591, 7.85, 19.893], [0.888, 6.324, 17.561], [6.622, 10.495, 16.426], [2.496, 1.185, 20.119], [0.416, 1.425, 11.154], [2.441, 4.722, 17.148], [4.725, 8.689, 15.569], [9.596, 8.267, 16.805], [6.834, 3.972, 13.464], [8.358, 7.574, 12.263], [9.662, 3.712, 11.465], [2.623, 2.749, 11.795], [5.311, 0.289, 15.156], [9.419, 2.478, 16.264], [5.911, 6.56, 11.853], [5.352, 2.256, 15.299], [9.31, 1.041, 14.657], [7.82, 4.21, 20.273], [5.154, 2.541, 17.988], [7.12, 0.186, 13.99], [8.122, 7.233, 17.76], [6.037, 3.602, 16.454], [2.795, 3.604, 14.199], [1.698, 8.439, 15.68], [0.462, 7.138, 15.825]]}, "structure_after_r2SCAN": {"cell_angstrom": [10.5, 10.5, 29.0], "elements": "Si Si Si O O Si O Si O O O O O Si O Si O Si O O O Si O O Si O O O O O Si Si Si O Si Si O Si O O O O Si O Si O O O O O Si Si O O O Si Si O O O Si O O Si O O O O O O O O Hf O O O Hf O O O O O O O O O O O Hf Hf O O O O Hf O Hf Hf Hf Hf Hf O O O O Hf O Hf O Hf Hf O O O O Hf O O Hf O Hf Hf Hf O O Hf Hf O Hf Hf O O O O Hf O O O O O O O O O O O O O Lu O O Lu O Lu O Nb Lu O O O O O O Nb Nb O O Nb", "tags": "100000100111101010100010000011111100110000011010001111111110111101101000122212212212222111111221112121211212122211211122211221112212212111221221111111111111111111111111", "positions_angstrom": [[3.769, 9.516, 12.183], [4.351, 6.326, 8.66], [2.448, 8.462, 7.811], [2.838, 4.144, 5.971], [7.627, 9.33, 5.113], [5.653, 1.527, 7.561], [5.194, 0.753, 8.866], [7.677, 0.293, 5.808], [6.146, 0.677, 6.241], [8.0, 4.941, 11.864], [3.692, 7.897, 12.399], [2.38, 10.413, 12.136], [4.613, 10.248, 13.328], [7.079, 5.138, 5.914], [9.629, 8.919, 14.119], [1.261, 4.443, 6.221], [9.565, 4.496, 9.438], [0.442, 7.311, 6.162], [4.388, 9.659, 10.685], [1.574, 8.473, 6.428], [0.241, 3.421, 5.42], [9.214, 2.897, 5.736], [3.562, 5.248, 12.411], [8.537, 1.519, 5.077], [8.112, 7.9, 5.743], [5.745, 7.101, 8.502], [7.882, 7.853, 7.364], [10.353, 6.924, 7.613], [0.406, 6.453, 9.987], [0.411, 4.061, 12.972], [0.511, 8.048, 10.271], [9.726, 0.256, 10.624], [4.265, 6.522, 11.723], [0.445, 8.044, 11.915], [7.291, 6.694, 8.354], [4.309, 4.074, 6.65], [8.228, 2.342, 12.537], [8.408, 0.877, 13.212], [3.362, 9.729, 8.159], [4.557, 2.524, 6.962], [8.149, 4.062, 5.352], [8.451, 0.153, 7.226], [8.473, 1.536, 8.094], [10.026, 9.338, 9.928], [3.899, 0.026, 9.417], [7.405, 5.312, 7.505], [1.727, 8.45, 9.298], [3.285, 7.091, 7.726], [7.002, 2.208, 8.164], [9.685, 7.836, 5.309], [2.069, 1.263, 11.268], [7.507, 6.418, 11.423], [7.852, 6.69, 9.856], [8.709, 5.463, 16.88], [1.733, 5.587, 15.015], [1.29, 4.132, 14.302], [3.57, 3.621, 12.687], [8.959, 1.26, 9.611], [0.708, 3.416, 15.634], [4.376, 4.826, 8.084], [9.758, 7.77, 13.015], [3.853, 6.407, 10.174], [10.1, 6.532, 14.042], [0.031, 5.529, 8.674], [0.984, 4.418, 7.841], [2.721, 1.048, 9.813], [5.064, 3.134, 12.545], [9.368, 2.627, 7.334], [8.919, -0.047, 11.97], [7.318, 6.586, 5.179], [1.026, 5.926, 5.583], [5.529, 4.662, 5.724], [1.963, 9.566, 19.837], [3.891, 6.262, 21.908], [6.378, 1.016, 23.667], [3.891, 9.761, 21.909], [6.446, 2.843, 19.563], [6.421, 6.262, 21.71], [1.174, 6.258, 21.731], [7.333, 7.802, 15.95], [6.377, 4.513, 23.664], [3.579, 1.008, 23.728], [2.43, 2.712, 17.988], [8.818, 8.01, 23.73], [1.133, 4.508, 23.687], [6.378, 8.018, 23.66], [9.148, 2.755, 21.915], [6.124, 5.171, 14.928], [6.153, 9.744, 19.564], [3.285, 8.97, 16.742], [5.278, 7.971, 20.117], [2.678, 5.276, 19.048], [7.825, 8.783, 18.816], [6.42, 9.769, 21.706], [2.43, 6.259, 23.31], [7.744, 3.247, 15.206], [1.041, 6.453, 19.474], [5.544, 6.756, 16.061], [10.265, 1.007, 22.21], [8.489, 9.667, 15.586], [7.671, 9.76, 23.295], [7.521, 3.286, 17.723], [1.175, 9.76, 21.729], [10.198, 2.796, 18.186], [3.881, 7.101, 17.324], [2.43, 2.758, 23.31], [5.167, 4.477, 19.969], [10.262, 4.507, 22.213], [7.669, 0.805, 19.464], [7.671, 6.26, 23.297], [2.43, 9.759, 23.311], [9.147, 9.758, 21.913], [1.962, 10.022, 17.903], [10.53, 0.886, 20.056], [6.422, 2.758, 21.707], [9.253, 10.252, 18.952], [9.334, 0.298, 17.074], [4.682, 4.773, 16.825], [7.67, 2.756, 23.296], [3.578, 8.009, 23.726], [5.009, 4.512, 22.191], [1.165, 2.56, 19.56], [4.47, 6.3, 19.213], [1.175, 2.753, 21.728], [3.893, 2.76, 21.911], [9.102, 4.423, 18.689], [3.769, 1.182, 18.254], [4.552, 9.73, 18.34], [5.008, 8.013, 22.189], [5.01, 1.011, 22.19], [5.193, 1.094, 20.024], [1.134, 8.01, 23.687], [8.817, 4.506, 23.728], [0.173, 8.538, 19.782], [10.264, 8.009, 22.212], [3.83, 0.424, 16.196], [6.344, 6.516, 17.971], [0.283, 4.487, 20.019], [1.134, 1.011, 23.687], [8.82, 1.006, 23.729], [9.388, 6.46, 19.071], [9.148, 6.259, 21.918], [3.577, 4.511, 23.725], [2.69, 7.717, 19.716], [0.965, 6.23, 17.378], [6.686, 10.381, 16.338], [2.602, 1.046, 19.941], [0.434, 1.323, 11.087], [2.52, 4.604, 16.954], [4.818, 8.605, 15.415], [9.666, 8.15, 16.724], [6.833, 3.848, 13.322], [8.345, 7.507, 12.261], [9.657, 3.608, 11.353], [2.578, 2.71, 11.737], [5.388, 0.186, 15.041], [9.449, 2.375, 16.153], [5.913, 6.484, 11.812], [5.446, 2.166, 15.145], [9.354, 0.944, 14.541], [7.91, 4.088, 20.102], [5.27, 2.424, 17.816], [7.164, 0.058, 13.887], [8.207, 7.088, 17.629], [6.137, 3.495, 16.308], [2.812, 3.497, 14.132], [1.773, 8.35, 15.494], [0.515, 7.071, 15.66]]}, "run_times": ["melt and quench of 2 cells with the learned potential PET-MAD, 64 runs (168 atoms): 2,389 to 7,216 s each on 4 vCPUs (AMD EPYC, Intel Xeon).", "r²SCAN relaxation, 128 runs (168 atoms): 129 to 948 s each on 16 vCPUs (AMD EPYC, Intel Xeon).", "HSE06 single point, 4 runs (168 atoms): 418 to 875 s each on 16 vCPUs (AMD EPYC, Intel Xeon)."]}